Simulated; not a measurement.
{"formula": "Y6AlS5", "space_group": "C2/m", "property": "orbital make-up of the electronic states", "method": {"name": "r²SCAN, with Löwdin's projections of the states", "program": "our DFT code", "known_error": "In our tests on 61 crystals, our DFT code and VASP agreed within 0.05 eV on a centre and 1 point on a share nine times in ten, but another choice of orbitals often changes a share by 10 to 60% of itself, and typically moves a centre by 0.1 eV, or by 0.3 for an early metal's d and 0.7 for a metal's p."}, "notes": ["Our DFT code projects the states on free atoms' orbitals, made orthogonal by Löwdin's method, and our own script averages over energy, so counts and shares are approximate.", "A shell's centre is the mean energy of the middle 80% of its filled states, over all its element's atoms, and its marks are the means around their 10% and 90% points. Its count includes its share of the bonds, so a formally empty shell has one too.", "Energies are from the Fermi level, and states are counted down to −17 eV. A shell may have gaps between its marks, so its centre is a mean and needn't be a level. Weight in a distant band can pull a mark far out, and the centre too.", "Densities of states are of both spins, and are converged to about 5%, except beside narrow peaks and in dips. Those at the Fermi level are averaged over about 0.1 eV, so beside a steep edge they take in its tail.", "The rest of the states lies in shells that aren't named, such as most elements' outer s, or in no orbital, as between the atoms. Most metals' empty p shells aren't projected on, so their neighbours' counts and shares take in part of that weight.", "The d shell of Y is wide enough to take in part of the neighbours' states, so its weight in the filled states and at the Fermi level can be too high."], "structure": {"cell": {"a": 6.904, "b": 11.919, "c": 6.877, "beta": 109.45}, "sites": [["Y", "4i", 0.2518, 0, 0.75], ["Y", "8j", 0.2489, 0.3325, 0.7492], ["Al", "2a", 0, 0, 0], ["S", "2d", 0, 0.5, 0.5], ["S", "4g", 0, 0.3335, 0], ["S", "4h", 0, 0.167, 0.5]], "relaxed_in": "r²SCAN", "starting_structure": "a calculated one from the Alexandria database"}, "values": {"filled_shells": {"Y 4d": {"electrons_per_atom": 2.1, "centre_eV": null, "lower_mark_eV": null, "upper_mark_eV": -0.5}, "Al 3p": {"electrons_per_atom": 2.5, "centre_eV": -1.3, "lower_mark_eV": -3.7, "upper_mark_eV": -0.6}, "S 3p": {"electrons_per_atom": 4.7, "centre_eV": -5.24, "lower_mark_eV": -6.3, "upper_mark_eV": -4.4}}, "states_at_the_fermi_level_per_eV_per_atom": 0.34, "mean_states_per_eV_per_atom_in_ranges_from_the_fermi_level": {"−1.5 to 0 eV": 0.4, "−0.3 to 0 eV": 0.31, "0 to 0.3 eV": 0.38, "0 to 1.5 eV": 0.51}, "shares_at_the_fermi_level_percent": {"Y 4d": 77, "S 3p": 8, "Al 3p": 7, "the rest": 7}, "states_at_the_fermi_level_per_eV_per_atom_of_its_element": {"Y 4d": 0.53, "Al 3p": 0.29, "S 3p": 0.069}}, "ground_state": {"method": "r²SCAN", "program": "our DFT code", "energy_above_hull_meV_per_atom": 34, "magnetic_order": "none"}, "notes_on_the_results": {"notes": ["Part of Y 4d lies far down, among the s bands, which pull its lower mark down to −10.0 eV, and can pull its centre too, which comes out at −3.53 eV, so neither is given as a value.", "Within 1.5 eV of the Fermi level the density of states, per eV and atom and averaged over about 0.1 eV, is highest (0.88) at −1.25 eV. It stays above half of that from −1.73 to −1.07 eV, which reaches beyond those 1.5 eV. Within 1.5 eV of the Fermi level it is lowest (0.21) at −0.65 eV."]}, "run_times": {"this_property": ["Our DFT code, r²SCAN single point with density of states (12 atoms, 6×6×6 k-mesh, 1,440-point k-mesh for the density of states): 34 s on 16 vCPUs (AMD EPYC)."]}}